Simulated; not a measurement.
{"formula": "Ca3LaS4", "space_group": "Cmmm", "property": "relaxed structure and formation energy", "method": {"name": "r²SCAN", "program": "dft", "known_error": "On compounds other than oxides and halides in our tests, it missed measured formation enthalpies by 0.06 eV per atom and volumes by 1.6% on average. Its competing phases and elements may have used any of our builds. Put on one zero, their energies agreed within 0.13 meV per atom in nine of ten, but about one magnetic run in fifty ended in another state."}, "notes": ["A learned potential took the relaxation's first steps, and DFT finished it. No distortion of lower symmetry was looked for, except any that an order of spins or orbitals brings, so the crystal may be unstable against one.", "The hull is built from a list of measured and predicted phases of these elements, in the same method. Most of those were relaxed by a learned potential and then loosely by DFT, which in a few left the potential's cell as it was.", "The states at the Fermi level are averaged over about 0.1 eV.", "A label such as Ca1 counts that element's sites, in the structure's order.", "The formation energy is relative to fcc Ca, double hcp La and orthorhombic S₈.", "Our list of phases has no other structure of this formula, so none was compared."], "structure": {"cell": {"a": 8.144, "b": 11.491, "c": 4.053}, "sites": [["Ca", "2a", 0, 0, 0], ["Ca", "4f", 0.25, 0.25, 0.5], ["La", "2b", 0.5, 0, 0], ["S", "4h", 0.2427, 0, 0.5], ["S", "4i", 0, 0.2473, 0]], "relaxed_in": "r²SCAN", "before_relaxation": {"source": "a calculated one from the Alexandria database", "space_group": "Cmmm", "cell": {"a": 8.148, "b": 11.517, "c": 4.066}, "sites": [["Ca", "2a", 0, 0, 0], ["Ca", "4f", 0.25, 0.25, 0.5], ["La", "2b", 0.5, 0, 0], ["S", "4h", 0.2439, 0, 0.5], ["S", "4i", 0, 0.2478, 0]]}}, "values": {"formation_energy_eV_per_atom": -2.406, "energy_above_hull_meV_per_atom": 48, "cohesive_energy_eV_per_atom": 5.16, "band_gap_eV": 0.0, "states_at_fermi_level_per_eV_per_atom": 0.25, "unenhanced_sommerfeld_coefficient_mJ_per_K2_per_mol_of_atoms": 0.58, "density_g_per_cm3": 3.39, "volume_Å3_per_atom": 23.71, "magnetic_order": "none", "dimensions_of_bonding": 3, "is_polar": false, "nearest_neighbours_Å": {"Ca–S": 2.83, "La–S": 2.9}, "neighbours": {"Ca1": "6 S (4 at 2.83 and 2 at 2.84 Å) [CaS₆ octahedron]", "Ca2": "6 S at 2.87 Å [CaS₆ octahedron]", "La": "6 S (2 at 2.90 and 4 at 2.91 Å) [LaS₆ octahedron]", "S1": "4 Ca (2 at 2.83 and 2 at 2.87 Å) and 2 La at 2.91 Å", "S2": "5 Ca (1 at 2.84 and 4 at 2.87 Å) and 1 La at 2.90 Å"}, "lowest_mixture_of_other_formulas": [{"formula": "CaS", "space_group": "Fm-3m", "share_of_atoms": 0.75, "formation_energy_eV_per_atom": -2.461, "structure_is_from": "the Materials Project"}, {"formula": "LaS", "space_group": "Fm-3m", "share_of_atoms": 0.25, "formation_energy_eV_per_atom": -2.435, "structure_is_from": "the Materials Project"}], "energy_above_that_mixture_meV_per_atom": 48}, "notes_on_the_results": {"notes": ["Through its 6 S, Ca1 shares edges with 10 Ca and 2 La, and corners with 6 La. Through its 6 S, Ca2 shares edges with 8 Ca and 4 La, and corners with 6 Ca (Ca–S–Ca 178 to 179°). Through its 6 S, La shares edges with 10 Ca and 2 La, and corners with 6 Ca.", "No lower state came from starting with parallel or opposed spins."]}, "run_times": {"relaxation_and_ground_state": ["The learned potential PET-MAD, first guess at the structure, which DFT may not use (8 atoms): 15 s on 4 vCPUs (AMD EPYC).", "r²SCAN single point, 8 runs (8 atoms): from 8 s (180 k-points, light settings) to 16 s (432 k-points) on 4 vCPUs, summing to 97 s.", "r²SCAN single point, 4 runs (16 atoms, spin-polarised, light settings): from 7 s (108 k-points) to 9 s (90 k-points) on 16 vCPUs (AMD EPYC), summing to 33 s.", "r²SCAN relaxation (8 atoms, 224 k-points, 5 steps): 7 s on 16 vCPUs (AMD EPYC).", "r²SCAN single point with band energies (8 atoms, 240 k-points, bands at 185 k-points): 9 s on 16 vCPUs (AMD EPYC).", "Together these used 21 vCPU-minutes."]}}